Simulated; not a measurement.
{"formula": "SrCoIrO6", "space_group": "P312", "property": "orbital make-up of the electronic states", "method": {"name": "r²SCAN+U (U = 2.3 eV on Co), with Löwdin's projections of the states", "program": "our DFT code", "known_error": "In our tests on eleven compounds of Cr to Ni, VASP's U, which acts on other orbitals than our DFT code's, gave the d states 1 to 9 points more of the valence edge, in one made the lowest empty state another band's, and moved the d states' centre up by up to 0.4 eV and the anion's p down by up to 0.6 in the five where those were compared, while another choice of orbitals often changes a share by 10 to 60% of itself."}, "notes": ["Our DFT code projects the states on free atoms' orbitals, made orthogonal by Löwdin's method, and our own script averages over energy, so counts and shares are approximate.", "A shell's centre is the mean energy of the middle 80% of its filled states, over all its element's atoms, and its marks are the means around their 10% and 90% points. Its count includes its share of the bonds, so a formally empty shell has one too.", "What a shell has below the lowest energy that is counted, as in the 2s bands of N, O and F, is left out, so its count can be short.", "Energies are from the Fermi level, and states are counted down to −12 eV. A shell may have gaps between its marks, so its centre is a mean and needn't be a level. Weight in a distant band can pull a mark far out, and the centre too.", "The U lowers the filled states of the shell that it acts on and raises the empty ones, so these figures depend on its size.", "Densities of states are of both spins, and are converged to about 5%, except beside narrow peaks and in dips. Those at the Fermi level are averaged over about 0.1 eV, so beside a steep edge they take in its tail.", "The rest of the states lies in shells that aren't named, such as most elements' outer s, or in no orbital, as between the atoms. Most metals' empty p shells aren't projected on, so their neighbours' counts and shares take in part of that weight.", "The empty d shell of Sr is projected on for the shares, and not for the counts.", "The d shell of Sr is wide enough to take in part of the neighbours' states, so its weight at the Fermi level can be too high.", "These states are calculated without spin–orbit coupling, which would split Ir 5d.", "The remaining notes are on the crystal's structure and ground state.", "The magnetic orders were compared without spin–orbit coupling, which is strong on Ir, and can change which is lowest.", "r²SCAN+U can choose the wrong magnetic order, or give one to a crystal that really has none."], "caution": "The crystal's structure or ground state is in some doubt; see the notes after the results.", "values": {"filled_shells": {"Co 3d": {"electrons_per_atom": 7.1, "centre_eV": -2.74, "lower_mark_eV": -5.6, "upper_mark_eV": -0.8}, "Ir 5d": {"electrons_per_atom": 5.9, "centre_eV": -5.57, "lower_mark_eV": -7.1, "upper_mark_eV": -0.9}, "O 2p": {"electrons_per_atom": 4.9, "centre_eV": -3.47, "lower_mark_eV": -6.7, "upper_mark_eV": -1.1}}, "states_at_the_fermi_level_per_eV_per_atom": 0.25, "mean_states_per_eV_per_atom_in_ranges_from_the_fermi_level": {"−1.5 to 0 eV": 0.52, "−0.3 to 0 eV": 0.39, "0 to 0.3 eV": 0.22, "0 to 1.5 eV": 0.3}, "shares_at_the_fermi_level_percent": {"O 2p": 55, "Ir 5d": 30, "Co 3d": 10, "Sr 4d": 2, "the rest": 2}, "states_at_the_fermi_level_per_eV_per_atom_of_its_element": {"Sr 4d": 0.04, "Co 3d": 0.23, "Ir 5d": 0.67, "O 2p": 0.2}}, "structure": {"cell": {"a": 5.039, "c": 5.351}, "sites": [["Sr", "1a", 0, 0, 0], ["Co", "1d", "1/3", "2/3", 0.5], ["Ir", "1f", "2/3", "1/3", 0.5], ["O", "6l", 0.0029, 0.3814, 0.6954]], "relaxed_in": "r²SCAN+U (U = 2.3 eV on Co)", "starting_structure": "a calculated one from the Alexandria database"}, "ground_state": {"method": "r²SCAN+U", "program": "our DFT code", "energy_above_hull_meV_per_atom": 26, "magnetic_order": "antiferromagnetic"}, "notes_on_the_results": {"notes": ["Within 1.5 eV of the Fermi level the density of states, per eV and atom and averaged over about 0.1 eV, is highest (0.86) at the lower end of that range. Within 1.5 eV of the Fermi level it is lowest (0.000) at the upper end of that range.", "The remaining notes are on the crystal's structure and ground state.", "In its magnetic order, a distortion strains the crystal by up to 1.2% and shifts atoms by up to 0.03 Å, which is averaged out in the structure that is given.", "The crystal comes out as a metal with its U, which suits insulators: a U favours moments, and an order of charges or orbitals that would open a gap can be missed.", "Spin–orbit coupling takes the ground state's density of states at the Fermi level from 0.25 to 0.32 per eV per atom."]}, "run_times": {"this_property": ["Our DFT code, r²SCAN+U single point with density of states, 2 runs (18 atoms, 288 k-points, 1,400-point k-mesh for the density of states, spin-polarised): 2.5 to 2.7 min each on 16 vCPUs (AMD EPYC).", "Of these, the runs added for the analysis of the shells (methods run: r²SCAN+U) used 44 vCPU-minutes.", "Of these, the runs added for the analysis of the Fermi level (methods run: r²SCAN+U) used 40 vCPU-minutes.", "A calculation may also rest on runs that weren't added for it."]}}